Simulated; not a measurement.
{"material": "amorphous In₆₀Al₂₂Sn₁₈ oxide", "family": "amorphous oxide semiconductors", "design": {"base": "In", "second": "Sn", "second_percent": 18, "third": "Al", "third_percent": 22, "fourth": null, "fourth_percent": 0}, "nominal_atomic_percent": {"Al": 8.49, "In": 23.17, "O": 61.39, "Sn": 6.95}, "method": "One cell of this glass, which learned potentials quenched from the melt and DFT then relaxed. One cell's values scatter about the glass's. Springs kept the hot anions from pairing. So fast a quench leaves more disorder than a real glass has, and the composition may really crystallise or unmix. VASP then calculated the cells in r²SCAN+rVV10 at one k-point, without spin. A cell counts as relaxed if no force is over 0.15 eV/Å. A learned potential proposes how the ions follow a strain or a field, and directions in which it slides are pinned. That can leave one cell's modulus a fifth too high. The moduli are Voigt's averages, an upper bound. Neighbours are counted within 1.32 times the cation's usual distance to its three nearest anions, and their means are over the cations. The mean bond length averages each kind of bond's median. The formation energy is from the elements' crystals and molecules, whose runs had their own cutoff and k-meshes, with no correction. The electrons' responses are plain r²SCAN's. ε∞ is from our DFT code, by perturbation theory on a 3×3×3 mesh, with the cells as VASP had relaxed them. The ions' part of κ is VASP's, with Born charges from a finite field at one k-point. The spectrum is VASP's, of independent electrons on a 3×3×3 mesh, with the empty bands raised by HSE06's shift. Tauc's line is fitted where α is 30,000 to 200,000 per cm, and no gap is given where it ends well below the cells' lowest transitions. The index is at 633 nm, from our DFT code's ε∞, with that spectrum's dispersion.", "check_against_measurements": {"summary": "Against measurements on dense films and bulk glasses of oxides and oxynitrides, this method's mean error, and its root-mean-square error in a change, were: density 1% low and 5% (45 cases); Young's modulus 18% low and 21% (29 cases); index 1% high and 3% (34 cases); dielectric constant κ 3% low and 37% (76 cases); Tauc gap 13% low and 23% (31 cases, and 1 with no value). Over amorphous materials of all sorts, they were 1% high and 2% for 50 bond lengths, and 1% high and 13% for 53 coordination numbers. No formation energy or thermal conductivity was compared. Those cases had ε∞ from VASP's finite field at one k-point, so the index and κ with our DFT code's ε∞ haven't been compared with measurements.", "properties": {"density": {"bar": "met", "least_change_taken_as_resolved": "12%"}, "Young's modulus": {"bar": "missed, with an error in a change of 21% (23% among films), against a bar of 11% and 64% for predicting no change", "least_change_taken_as_resolved": "26%"}, "refractive index": {"bar": "missed, with an error in a change of 4.1% among films, against a bar of 3.5% and 19% for predicting no change", "least_change_taken_as_resolved": "7%"}, "dielectric constant κ": {"bar": "missed, with an error in a change of 37% (45% among films), against a bar of 15% and 90% for predicting no change", "least_change_taken_as_resolved": "57%"}, "mean bond length": {"bar": "missed, with an error in a change of 2.7% among films, against a bar of 2% and 22% for predicting no change", "least_change_taken_as_resolved": "4%"}, "mean coordination number": {"bar": "missed, with an error in a change of 13% (15% among films), against a bar of 10% and 69% for predicting no change", "least_change_taken_as_resolved": "17%"}}}, "atoms_in_the_cell": {"Al": 8, "In": 24, "O": 62, "Sn": 7}, "density_g_per_cm3": 6.336, "youngs_modulus_gpa": 134.343, "mean_coordination": 5.564, "mean_bond_length_angstrom": 2.084, "formation_energy_ev_per_atom": -2.066, "static_dielectric_constant": 14.126, "refractive_index": 2.093, "bulk_modulus_gpa": 117.386, "shear_modulus_gpa": 51.305, "electronic_dielectric_constant": 4.175, "hse06_gap_between_levels_at_gamma_ev": 2.443, "failures": [], "structure_from_the_learned_potential": {"cubic_cell_side_angstrom": 10.812, "positions_angstrom": {"Al": [[4.744, 4.409, 10.698], [9.234, 7.1, 7.21], [7.09, 2.127, 8.251], [4.609, 5.201, 7.547], [8.307, 1.96, 3.298], [4.219, 1.56, 9.913], [4.816, 9.237, 9.963], [2.9, 5.367, 2.504]], "In": [[8.998, 8.884, 4.211], [1.318, 1.99, 7.232], [1.453, 3.324, 10.782], [6.207, 3.191, 5.273], [2.758, 7.058, 10.794], [1.689, 10.393, 9.863], [6.935, 0.253, 0.655], [6.775, 6.417, 9.592], [0.582, 9.275, 6.46], [8.683, 8.677, 10.682], [8.492, 5.698, 3.647], [1.92, 0.955, 4.086], [0.977, 5.572, 7.946], [4.81, 2.601, 2.175], [9.185, 0.691, 5.929], [10.193, 5.69, 0.168], [5.838, 7.906, 2.048], [4.254, 0.781, 7.104], [0.31, 8.019, 2.082], [10.318, 0.314, 1.503], [7.062, 9.539, 7.646], [2.653, 7.889, 4.236], [6.136, 10.721, 4.251], [3.444, 10.225, 1.772]], "O": [[4.263, 8.513, 0.787], [0.556, 0.412, 5.626], [3.918, 5.569, 0.92], [0.473, 3.024, 8.987], [10.162, 3.632, 0.76], [3.541, 3.128, 10.483], [5.809, 1.131, 5.865], [10.231, 1.74, 3.034], [7.288, 3.522, 7.168], [9.216, 9.397, 6.299], [0.135, 7.487, 7.419], [3.067, 6.025, 7.856], [1.322, 2.997, 4.162], [5.428, 1.778, 8.622], [9.611, 5.355, 7.632], [8.384, 2.516, 5.034], [3.003, 9.906, 3.787], [1.604, 4.306, 1.836], [3.775, 10.679, 10.439], [0.315, 10.807, 8.307], [9.374, 9.299, 2.059], [10.024, 4.692, 4.724], [6.113, 4.029, 0.926], [2.822, 1.203, 8.584], [7.206, 7.392, 0.588], [5.405, 1.559, 0.475], [1.535, 4.037, 6.683], [0.328, 8.462, 4.224], [2.204, 7.095, 2.073], [7.481, 7.585, 3.41], [0.618, 1.266, 10.802], [3.093, 1.381, 2.342], [1.306, 5.528, 10.051], [3.973, 4.078, 3.354], [9.936, 2.217, 7.164], [2.63, 8.644, 6.245], [4.83, 9.688, 7.998], [8.469, 3.784, 2.672], [9.129, 10.701, 10.479], [10.14, 5.987, 2.327], [5.855, 10.072, 2.3], [8.159, 2.381, 9.678], [6.37, 2.032, 3.446], [2.96, 1.8, 5.771], [4.775, 7.43, 3.806], [8.364, 6.944, 5.688], [8.198, 1.573, 1.511], [5.377, 4.867, 9.109], [6.7, 5.145, 4.627], [2.399, 5.794, 4.266], [10.487, 7.711, 10.803], [4.488, 4.03, 6.269], [1.338, 9.795, 1.175], [5.323, 6.718, 6.856], [8.259, 0.128, 4.066], [8.079, 7.779, 8.474], [4.944, 7.524, 9.372], [7.921, 0.616, 7.734], [6.402, 9.09, 5.649], [2.523, 8.513, 9.281], [8.298, 5.146, 10.302], [6.567, 9.703, 9.978]], "Sn": [[8.048, 3.482, 0.639], [9.947, 1.422, 9.252], [6.308, 7.092, 5.133], [10.739, 3.799, 2.906], [2.793, 3.977, 5.107], [3.754, 7.926, 7.703], [9.156, 3.893, 6.365]]}}, "structure_relaxed_by_dft": {"cubic_cell_side_angstrom": 10.791, "positions_angstrom": {"Al": [[4.734, 4.413, 10.687], [9.216, 7.082, 7.2], [7.068, 2.135, 8.237], [4.602, 5.179, 7.534], [8.274, 1.951, 3.291], [4.216, 1.559, 9.897], [4.815, 9.217, 9.937], [2.899, 5.369, 2.511]], "In": [[8.968, 8.877, 4.19], [1.314, 1.987, 7.218], [1.449, 3.311, 10.765], [6.178, 3.177, 5.249], [2.74, 7.055, 10.783], [1.693, 10.379, 9.848], [6.917, 0.242, 0.671], [6.768, 6.401, 9.564], [0.579, 9.263, 6.459], [8.665, 8.659, 10.63], [8.468, 5.681, 3.62], [1.933, 0.945, 4.077], [0.974, 5.553, 7.941], [4.79, 2.607, 2.163], [9.172, 0.698, 5.9], [10.177, 5.677, 0.156], [5.814, 7.855, 2.031], [4.241, 0.767, 7.091], [0.297, 8.001, 2.074], [10.293, 0.32, 1.505], [7.062, 9.533, 7.62], [2.645, 7.885, 4.229], [6.081, 10.689, 4.244], [3.454, 10.2, 1.773]], "O": [[4.25, 8.486, 0.774], [0.561, 0.409, 5.601], [3.922, 5.574, 0.936], [0.448, 3.033, 8.971], [10.145, 3.612, 0.764], [3.537, 3.121, 10.492], [5.822, 1.118, 5.874], [10.2, 1.734, 3.052], [7.261, 3.535, 7.159], [9.188, 9.385, 6.282], [0.14, 7.468, 7.395], [3.058, 6.008, 7.826], [1.325, 2.984, 4.163], [5.411, 1.776, 8.599], [9.589, 5.344, 7.63], [8.346, 2.518, 5.022], [3.078, 9.903, 3.81], [1.604, 4.309, 1.838], [3.784, 10.659, 10.423], [0.314, 10.785, 8.279], [9.338, 9.283, 2.044], [10.001, 4.687, 4.708], [6.1, 4.034, 0.938], [2.813, 1.213, 8.586], [7.197, 7.369, 0.579], [5.411, 1.568, 0.469], [1.539, 4.026, 6.68], [0.337, 8.461, 4.216], [2.202, 7.091, 2.086], [7.46, 7.566, 3.398], [0.626, 1.262, 10.787], [3.073, 1.384, 2.326], [1.323, 5.518, 10.04], [3.974, 4.079, 3.359], [9.919, 2.226, 7.136], [2.63, 8.649, 6.237], [4.828, 9.667, 7.982], [8.437, 3.772, 2.663], [9.126, 10.679, 10.436], [10.114, 5.992, 2.307], [5.83, 10.03, 2.287], [8.135, 2.386, 9.662], [6.34, 2.009, 3.427], [2.971, 1.788, 5.758], [4.752, 7.376, 3.792], [8.332, 6.917, 5.69], [8.191, 1.563, 1.504], [5.364, 4.844, 9.097], [6.682, 5.123, 4.61], [2.386, 5.788, 4.275], [10.482, 7.705, 10.763], [4.477, 4.008, 6.261], [1.344, 9.771, 1.196], [5.315, 6.694, 6.842], [8.218, 0.13, 4.048], [8.073, 7.772, 8.463], [4.947, 7.505, 9.349], [7.928, 0.631, 7.735], [6.382, 9.062, 5.634], [2.53, 8.506, 9.259], [8.285, 5.132, 10.27], [6.568, 9.682, 9.958]], "Sn": [[8.029, 3.476, 0.638], [9.913, 1.418, 9.224], [6.29, 7.065, 5.119], [10.723, 3.783, 2.906], [2.788, 3.973, 5.102], [3.751, 7.907, 7.683], [9.124, 3.899, 6.348]]}}, "run_times": ["r²SCAN response to a field in our DFT code, 4 runs (101 atoms): 25 to 35 s each on one H100."]}